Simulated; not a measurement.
{"formula": "Gd2Be2GeSi", "space_group": "P-6m2", "property": "relaxed structure and formation energy", "method": {"name": "r²SCAN", "program": "dft", "known_error": "On alloys and other crystals with few anions or none in our tests, it missed measured formation enthalpies by 0.05 eV per atom and volumes by 1.5% on average. Its competing phases and elements may have used any of our builds. Put on one zero, their energies agreed within 0.13 meV per atom in nine of ten, but about one magnetic run in fifty ended in another state."}, "notes": ["A learned potential took the relaxation's first steps, and DFT finished it. No distortion of lower symmetry was looked for, except any that an order of spins or orbitals brings, so the crystal may be unstable against one.", "The hull is built from a list of measured and predicted phases of these elements, in the same method. Most of those were relaxed by a learned potential and then loosely by DFT, which in a few left the potential's cell as it was.", "The states at the Fermi level are averaged over about 0.1 eV.", "A label such as Be1 counts that element's sites, in the structure's order.", "Our list of phases has no other structure of this formula, so none was compared.", "r²SCAN can choose the wrong magnetic order in a metal."], "values": {"formation_energy_eV_per_atom": -0.69, "energy_above_hull_meV_per_atom": 0, "cohesive_energy_eV_per_atom": 4.72, "band_gap_eV": 0.0, "states_at_fermi_level_per_eV_per_atom": 0.4, "unenhanced_sommerfeld_coefficient_mJ_per_K2_per_mol_of_atoms": 0.95, "density_g_per_cm3": 6.59, "volume_Å3_per_atom": 18.19, "magnetic_order": "ferromagnetic", "kind_of_order_is_decided_in_this_method": true, "net_moment_μB_per_formula_unit": 15.28, "dimensions_of_bonding": 3, "is_polar": false, "nearest_neighbours_Å": {"Be–Ge": 2.26, "Be–Si": 2.26, "Gd–Be": 3.04}, "neighbours": {"Gd": "6 Be (3 at 3.04 and 3 at 3.07 Å), 3 Si at 3.04 Å and 3 Ge at 3.07 Å", "Be1": "3 Si at 2.26 Å and 6 Gd at 3.04 Å", "Be2": "3 Ge at 2.26 Å and 6 Gd at 3.07 Å", "Ge": "3 Be at 2.26 Å and 6 Gd at 3.07 Å", "Si": "3 Be at 2.26 Å and 6 Gd at 3.04 Å"}, "shortest_distances_of_other_pairs_Å": {"Gd–Gd": 3.92, "Be–Be": 3.92, "Ge–Ge": 3.92, "Si–Si": 3.92}, "lowest_mixture_of_other_formulas": [{"formula": "GdBeGe", "space_group": "P6_3/mmc", "share_of_atoms": 0.5, "formation_energy_eV_per_atom": -0.715, "structure_is_by_analogy": true}, {"formula": "GdBeSi", "space_group": "P6_3/mmc", "share_of_atoms": 0.5, "formation_energy_eV_per_atom": -0.664, "structure_is_from": "OQMD"}], "energy_above_that_mixture_meV_per_atom": 0}, "structure": {"cell": {"a": 3.916, "c": 8.22}, "sites": [["Gd", "2g", 0, 0, 0.2472], ["Be", "1c", "1/3", "2/3", 0], ["Be", "1f", "2/3", "1/3", 0.5], ["Ge", "1d", "1/3", "2/3", 0.5], ["Si", "1e", "2/3", "1/3", 0]], "relaxed_in": "r²SCAN", "before_relaxation": {"source": "a calculated one from the Open Quantum Materials Database", "space_group": "P-6m2", "cell": {"a": 3.92, "c": 8.185}, "sites": [["Gd", "2g", 0, 0, 0.2475], ["Be", "1c", "1/3", "2/3", 0], ["Be", "1f", "2/3", "1/3", 0.5], ["Ge", "1d", "1/3", "2/3", 0.5], ["Si", "1e", "2/3", "1/3", 0]]}}, "notes_on_the_results": {"notes": ["The formation energy is relative to ferromagnetic hcp Gd, hcp Be, diamond Ge and diamond Si."]}, "run_times": {"relaxation_and_ground_state": ["The learned potential PET-OMat, first guess at the structure, which DFT may not use (6 atoms): 8 s on 4 vCPUs (AMD EPYC).", "r²SCAN single point, 10 runs (spin-polarised): from 11 s (6 atoms, 108 k-points) to 44 s (6 atoms, 1,152 k-points) on 4 vCPUs (Intel Xeon), summing to 3.8 min.", "r²SCAN single point, 8 runs (spin-polarised): from 8 s (12 atoms, 300 k-points, light settings) to 89 s (12 atoms, 420 k-points) on 16 vCPUs (Intel Xeon), summing to 4.3 min.", "r²SCAN relaxation, 3 runs (spin-polarised): from 20 s (6 atoms, 500 k-points, 5 steps) to 32 s (12 atoms, 420 k-points, 5 steps) on 16 vCPUs (Intel Xeon), summing to 84 s.", "r²SCAN single point with band energies (6 atoms, 1,152 k-points, bands at 185 k-points, spin-polarised): 32 s on 16 vCPUs (Intel Xeon).", "Together these used 1.9 vCPU-hours."]}}